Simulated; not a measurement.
{"step": "SiHCl* → SiCl* + H*", "face": "Mo(110)", "about": "Part of a network of reactions for the thermal atomic layer deposition of Mo on itself. The slab was cut from the crystal at rev-vdW-DF2's lattice (a = 3.149 Å), and is 6.7 Å thick, with its lowest 50% of atoms held. In rev-vdW-DF2's tests of this slab with Cl, CO and an adatom, a finer k-mesh than the energies' moved an energy of adsorption by up to 0.03 eV (1.5%), a wider cell (where the site was the same) by 0.02 eV (0.8%), and more held layers by 0.02 eV (0.9%), where the percentages are of those energies' mean size. ", "method": "Plane-wave PAW DFT in our DFT code. rev-vdW-DF2 made the structures and vibrations, from starts that learned potentials proposed, and r²SCAN+rVV10, optB88-vdW and RPBE are single points on those structures. optB88-vdW is close kin to rev-vdW-DF2, so their agreement shows little, and RPBE has no dispersion, so it binds large fragments too weakly. A star marks what is adsorbed. Each fragment is alone in its cell on a clean face, where a film that grows is crowded and rough. Energies are electronic, with no zero-point energy unless they say so. The slab is Mo64, with its lowest 32 atoms held, in a cell of 1.12 nm² by 22.5 Å, with a dipole correction. Its k-mesh is 2×2 shifted for structures and 3×3 for energies, which are extrapolated from a Gaussian smearing of 0.2 eV. Each energy had a search for lower electronic states. rev-vdW-DF2's also tested for a magnet, and the other methods have spin only where it found one. Wavenumbers are with the slab held still, so by the reduced mass the stretch of a bond to one of its atoms is too low, by up to about half where that atom is much the lighter. Reactants and products are each at their lowest found, and apart, from runs that aren't among those timed here. Atoms count as bonded within 1.22 times the sum of their covalent radii plus 0.1 Å, and hollows of different stacking aren't told apart.", "search": "The learned potential PET-MAD began 18 scans and 40 guesses with the bonds half made, and refined the lowest, which it also tried at 24 other places. Another learned potential climbed from 32 copies of the lowest tops. DFT tried 2 of the lowest paths, and a lower one may exist. Moves between sites and conformers are taken to be faster than the step. One calculator jumped between all these structures, which is the likely cause of any warning on its trajectory's energy.", "known_errors": ["Against 15 barriers of small molecules on Ru, Rh, Ir and NiAl, derived from measurements (three are those of functionals that match molecular beams, one of them RPBE), the mean absolute error was 0.41 eV (46% of the mean size) in rev-vdW-DF2, 0.50 (55%) in r²SCAN+rVV10, 0.35 (39%) in optB88-vdW and 0.16 (18%) in RPBE. On average rev-vdW-DF2 put the 7 from the gas 0.56 eV (77%) too low, the 5 splittings on the surface 0.29 eV (31%) too low and the 3 recombinations 0.28 eV (22%) too high. In rev-vdW-DF2, 29 differences between them of over 0.2 eV (0.87 on average) were 58% off, and 86% had the right sign. So rev-vdW-DF2 missed our pass mark (0.2 eV and 25%, with differences under 50% off and 85% right in sign). RPBE met it. Trends between faces are barely tested. No measured case had a halogen, a precursor or a large ligand, or was on Mo or a silicide.", "A random 162 steps were searched again on PET-MAD alone, about three times as hard and from another seed. In rev-vdW-DF2 its top was over 0.1 eV lower (about 14% of a typical barrier) in 24, and that much higher in 11. Only 10 of the lower ones were converged saddles that lead to the products, and those were at most 0.5 eV lower.", "As a test of the program alone, VASP made r²SCAN+rVV10 single points on the same structures for 1099 steps of smaller fragments without spin. Its barriers differed from our DFT code's by a mean 0.004 eV (0.6% of their mean size), and by at most 0.03."], "outcome": "The top is a saddle that was converged on DFT's forces, with a negative curvature along its mode. DFT relaxations from its two sides gave the structures before and after it. Those could stop at 0.05 eV/Å, so either may be a shelf and no true minimum.", "top_above_the_reactants_eV": {"rev-vdW-DF2": 0.13, "r²SCAN+rVV10": 0.15, "optB88-vdW": 0.12, "RPBE": 0.13, "range": "0.03 eV, 23% of their mean size (0.03 eV without RPBE)"}, "reaction_energy_eV": {"rev-vdW-DF2": -0.47, "r²SCAN+rVV10": -0.51, "optB88-vdW": -0.47, "RPBE": -0.46, "range": "0.05 eV, 10% of their mean size (0.04 eV without RPBE)", "signs": "agree"}, "rates": {"about": "By transition-state theory, at kT/h over the highest in free energy of the top and the two sides, with no tunnelling, diffusion or count of equivalent paths. Where two fragments meet, a constant is per site, and is to be multiplied by both coverages. The adsorbate's atoms vibrate harmonically on a rigid slab, with imaginary modes and those under 50 cm⁻¹ raised to that, which understates the entropy of what is loosely bound.", "°C": [200, 300, 400], "forward": {"rev-vdW-DF2_zero_point_change_to_the_top_eV": -0.05, "rev-vdW-DF2_prefactor_over_the_top_at_300_°C_per_s": "5.4e+12", "log10_rate_constant_per_s": {"rev-vdW-DF2": [11.8, 12.0, 12.1], "r²SCAN+rVV10": [11.6, 11.8, 12.0], "optB88-vdW": [11.9, 12.1, 12.2], "RPBE": [11.8, 12.0, 12.1], "range": [0.3, 0.3, 0.2], "range_without_RPBE": [0.3, 0.3, 0.2]}}, "backward": {"rev-vdW-DF2_zero_point_change_to_the_top_eV": -0.04, "rev-vdW-DF2_prefactor_over_the_top_at_300_°C_per_s": "1.0e+13", "log10_rate_constant_per_s": {"rev-vdW-DF2": [7.1, 8.2, 8.9], "r²SCAN+rVV10": [6.4, 7.6, 8.5], "optB88-vdW": [7.1, 8.2, 9.0], "RPBE": [7.2, 8.3, 9.0], "range": [0.8, 0.7, 0.5], "range_without_RPBE": [0.7, 0.6, 0.5]}}}, "in_rev-vdW-DF2": {"apart": {"SiHCl*": "Si to 4 Mo; H to 1 Mo", "H*": "H to 3 Mo", "SiCl*": "Si to 4 Mo"}, "along_the_path": {"before": {"eV_against_the_top_on_the_structures_mesh": -0.02, "parting_Si1–H2_Å": 1.8, "bonded": "Si to 4 Mo; H to 1 Mo"}, "top": {"eV_against_the_top_on_the_structures_mesh": 0.0, "parting_Si1–H2_Å": 2.08, "bonded": "Si to 4 Mo; H to 1 Mo"}, "after": {"eV_against_the_top_on_the_structures_mesh": -0.67, "parting_Si1–H2_Å": 3.83, "bonded": "Si to 4 Mo; H to 3 Mo"}}, "at_the_top": {"bonds_to_the_slab_Å": {"Si1–Mo(s)": [2.49, 2.49, 2.54, 3.08], "H2–Mo(s)": [1.78]}, "own_bonds_Å": {"Si1–Cl3": 2.07}, "bader_charge_e": -0.51, "bader_charges_e": {"Si1": 0.56, "H2": -0.34, "Cl3": -0.73}, "work_function_eV": {"clean": 4.84, "with_it": 5.13}, "d_band_centre_of_the_bonded_atoms_when_clean_eV": -0.21, "largest_move_of_a_slab_atom_Å": 0.11, "wavenumbers_cm-1": "430i 56 67 188 206 212 360 568 1628", "structure_Å": "Si1 0.00 0.00 1.82; H2 -1.69 1.21 1.88; Cl3 0.11 -0.08 3.88; Mo(s) -0.63 -1.57 -0.01; Mo(s) -1.54 1.09 0.11; Mo(s) 2.08 -1.48 0.09; Mo(s) 1.27 1.12 -0.02"}}, "run_times": ["a search for a fragment's poses with the learned potential PET-MAD (67 atoms): 95 s on 16 vCPUs (AMD EPYC).", "a search for a step's saddles with the learned potential PET-MAD (67 atoms): 1,123 s on 16 vCPUs (AMD EPYC).", "rev-vdW-DF2 search for a saddle and its ends in our DFT code, with the learned potential PET-MAD choosing the steps, 2 runs (67 atoms): 315 to 339 s each on 16 vCPUs (AMD EPYC).", "rev-vdW-DF2 relaxation of a slab in our DFT code (64 atoms): 29 s on 16 vCPUs (AMD EPYC).", "rev-vdW-DF2 single point on a slab in our DFT code, with a search for lower electronic states, 3 runs (64 to 67 atoms): 19 to 277 s each on 16 vCPUs (AMD EPYC).", "r²SCAN+rVV10 single point on a slab in our DFT code, with a search for lower electronic states, 2 runs (64 to 67 atoms): 117 to 123 s each on 16 vCPUs (AMD EPYC).", "optB88-vdW single point on a slab in our DFT code, with a search for lower electronic states, 2 runs (64 to 67 atoms): 37 s each on 16 vCPUs (AMD EPYC).", "RPBE single point on a slab in our DFT code, with a search for lower electronic states, 2 runs (64 to 67 atoms): 32 to 44 s each on 16 vCPUs (AMD EPYC).", "searches for saddles and their ends with a learned potential, and not DFT (67 atoms): 14 s on one shared H100.", "rev-vdW-DF2 force constants of an adsorbate by finite differences in our DFT code (67 atoms): 184 s on 16 vCPUs (AMD EPYC)."]}